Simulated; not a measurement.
{"material": "amorphous Al₇₆B₂₄ oxide", "family": "silicate glasses and oxynitrides", "design": {"base": "Al", "second": "B", "second_percent": 24, "third": null, "third_percent": 0, "fourth": null, "fourth_percent": 0, "nitrogen": 0}, "nominal_atomic_percent": {"Al": 30.4, "B": 9.6, "O": 60.0}, "method": "One cell of this glass, which learned potentials quenched from the melt and DFT then relaxed. One cell's values scatter about the glass's. Springs kept the hot anions from pairing. So fast a quench leaves more disorder than a real glass has, and the composition may really crystallise or unmix. VASP then calculated the cells in r²SCAN+rVV10 at one k-point, without spin. A cell counts as relaxed if no force is over 0.15 eV/Å. A learned potential proposes how the ions follow a strain or a field, and directions in which it slides are pinned. That can leave one cell's modulus a fifth too high. The moduli are Voigt's averages, an upper bound. Neighbours are counted within 1.32 times the cation's usual distance to its three nearest anions, and their means are over the cations. The mean bond length averages each kind of bond's median. The formation energy is from the elements' crystals and molecules, whose runs had their own cutoff and k-meshes, with no correction. The electrons' responses are plain r²SCAN's. The spectrum is of independent electrons on a finer mesh, with the empty bands raised by HSE06's shift. Tauc's line is fitted where α is 30,000 to 200,000 per cm, and no gap is given where it ends well below the cells' lowest transitions. The index is at 633 nm, from ε∞ in a finite field, with that spectrum's dispersion.", "check_against_measurements": {"summary": "Against measurements on dense films and bulk glasses of oxides and oxynitrides, this method's mean error, and its root-mean-square error in a change, were: density 1% low and 5% (45 cases); Young's modulus 18% low and 21% (29 cases); index 1% high and 3% (34 cases); dielectric constant κ 3% low and 37% (76 cases); Tauc gap 13% low and 23% (31 cases, and 1 with no value). Over amorphous materials of all sorts, they were 1% high and 2% for 50 bond lengths, and 1% high and 13% for 53 coordination numbers. No formation energy or thermal conductivity was compared.", "properties": {"density": {"bar": "met", "least_change_taken_as_resolved": "12%"}, "Young's modulus": {"bar": "missed, with an error in a change of 21% (23% among films), against a bar of 11% and 64% for predicting no change", "least_change_taken_as_resolved": "26%"}, "refractive index": {"bar": "missed, with an error in a change of 4.1% among films, against a bar of 3.5% and 19% for predicting no change", "least_change_taken_as_resolved": "7%"}, "dielectric constant κ": {"bar": "missed, with an error in a change of 37% (45% among films), against a bar of 15% and 90% for predicting no change", "least_change_taken_as_resolved": "45%"}, "Tauc gap": {"bar": "missed, with an error in a change of 23%, against a bar of 9% and 39% for predicting no change", "least_change_taken_as_resolved": "26%"}, "mean bond length": {"bar": "missed, with an error in a change of 2.7% among films, against a bar of 2% and 22% for predicting no change", "least_change_taken_as_resolved": "4%"}, "mean coordination number": {"bar": "missed, with an error in a change of 13% (15% among films), against a bar of 10% and 69% for predicting no change", "least_change_taken_as_resolved": "17%"}}}, "atoms_in_the_cell": {"Al": 31, "B": 9, "O": 60}, "density_g_per_cm3": 2.995, "youngs_modulus_gpa": 156.836, "mean_coordination": 4.45, "mean_bond_length_angstrom": 1.762, "formation_energy_ev_per_atom": -3.046, "static_dielectric_constant": 7.053, "refractive_index": 1.646, "tauc_gap_ev": 5.978, "bulk_modulus_gpa": 119.827, "shear_modulus_gpa": 61.175, "electronic_dielectric_constant": 2.672, "hse06_gap_between_levels_at_gamma_ev": 5.882, "failures": [], "structure_from_the_learned_potential": {"cubic_cell_side_angstrom": 10.195, "positions_angstrom": {"Al": [[7.008, 2.008, 3.81], [9.626, 3.701, 6.15], [0.061, 6.706, 4.724], [4.735, 9.462, 6.539], [5.394, 6.681, 3.029], [5.445, 8.193, 0.42], [7.662, 0.353, 9.634], [4.024, 2.102, 2.896], [6.667, 5.478, 0.844], [0.272, 2.189, 8.297], [2.402, 0.299, 7.833], [6.78, 3.859, 6.355], [7.84, 5.717, 4.213], [3.985, 7.273, 7.927], [8.512, 8.011, 0.837], [5.293, 9.416, 3.36], [5.817, 1.167, 1.194], [0.759, 5.662, 1.808], [7.871, 8.817, 4.185], [9.713, 3.657, 3.429], [8.732, 0.498, 2.459], [5.232, 1.805, 8.347], [2.068, 2.653, 5.553], [0.306, 2.512, 0.729], [1.853, 5.045, 6.788], [6.415, 6.673, 6.759], [7.815, 3.514, 9.091], [3.63, 5.691, 0.276], [3.259, 2.86, 9.833], [7.628, 1.073, 6.804], [1.209, 6.68, 9.089]], "B": [[1.454, 0.923, 2.472], [5.187, 4.559, 8.508], [7.869, 8.899, 7.108], [3.119, 0.568, 5.048], [0.602, 9.374, 4.042], [3.706, 4.839, 4.483], [0.135, 9.422, 9.171], [9.324, 5.618, 10.011], [2.965, 4.479, 2.381]], "O": [[9.92, 5.667, 3.309], [6.23, 4.412, 9.549], [8.631, 2.212, 3.158], [3.846, 4.454, 9.092], [0.984, 8.162, 4.501], [7.729, 7.611, 7.418], [9.286, 2.509, 9.6], [8.341, 8.858, 2.295], [5.28, 5.838, 7.857], [6.995, 7.235, 0.331], [2.406, 6.37, 7.777], [0.245, 0.981, 1.736], [7.638, 1.082, 1.069], [2.167, 0.764, 6.08], [6.908, 0.223, 3.609], [6.996, 5.743, 2.689], [0.378, 5.521, 6.008], [1.219, 3.35, 7.129], [8.574, 7.23, 4.765], [5.128, 7.82, 6.634], [4.907, 8.178, 2.098], [0.636, 3.074, 4.674], [4.859, 2.063, 10.177], [9.319, 1.957, 6.864], [6.616, 5.431, 5.552], [2.382, 1.824, 2.131], [0.797, 8.315, 8.897], [4.584, 0.479, 2.32], [5.416, 3.479, 7.508], [4.345, 5.972, 4.328], [4.186, 7.335, 9.683], [6.047, 9.797, 10.138], [3.396, 1.671, 8.293], [4.974, 5.746, 1.422], [0.733, 0.384, 8.569], [8.551, 4.175, 4.749], [8.095, 9.918, 8.014], [6.195, 8.02, 4.113], [2.217, 5.501, 2.791], [6.903, 2.28, 5.557], [5.666, 0.585, 7.106], [1.627, 0.008, 3.491], [8.186, 4.13, 7.416], [10.106, 5.497, 8.934], [4.055, 9.757, 4.898], [5.793, 2.536, 2.647], [9.648, 6.635, 0.767], [7.723, 9.542, 5.892], [9.537, 9.882, 4.031], [8.313, 4.804, 0.182], [3.013, 4.345, 5.607], [1.912, 6.189, 0.407], [3.403, 1.822, 4.573], [1.514, 2.608, 9.676], [3.379, 9.088, 7.672], [3.712, 3.887, 3.396], [9.229, 9.414, 10.044], [3.111, 4.008, 1.126], [7.075, 1.859, 8.655], [0.221, 3.89, 1.763]]}}, "structure_relaxed_by_dft": {"cubic_cell_side_angstrom": 10.164, "positions_angstrom": {"Al": [[7.005, 2.015, 3.792], [9.611, 3.685, 6.147], [0.089, 6.684, 4.747], [4.655, 9.46, 6.434], [5.372, 6.667, 3.023], [5.422, 8.171, 0.418], [7.645, 0.361, 9.607], [4.046, 2.122, 2.919], [6.638, 5.453, 0.847], [0.264, 2.168, 8.282], [2.366, 0.301, 7.744], [6.774, 3.857, 6.32], [7.836, 5.704, 4.197], [3.971, 7.283, 7.885], [8.487, 7.986, 0.844], [5.247, 9.391, 3.359], [5.797, 1.166, 1.17], [0.767, 5.647, 1.81], [7.85, 8.791, 4.173], [9.707, 3.651, 3.435], [8.713, 0.495, 2.462], [5.196, 1.794, 8.27], [2.081, 2.607, 5.564], [0.303, 2.481, 0.747], [1.87, 5.005, 6.794], [6.389, 6.668, 6.723], [7.779, 3.49, 9.067], [3.611, 5.685, 0.258], [3.242, 2.854, 9.786], [7.596, 1.061, 6.777], [1.183, 6.656, 9.041]], "B": [[1.498, 0.963, 2.521], [5.162, 4.553, 8.458], [7.875, 8.86, 7.085], [2.887, 0.467, 4.812], [0.623, 9.365, 4.147], [3.713, 4.832, 4.495], [0.097, 9.383, 9.107], [9.291, 5.564, 10.007], [2.982, 4.485, 2.374]], "O": [[9.914, 5.654, 3.322], [6.2, 4.404, 9.512], [8.632, 2.208, 3.144], [3.813, 4.443, 9.042], [1.021, 8.158, 4.578], [7.728, 7.568, 7.388], [9.244, 2.466, 9.591], [8.344, 8.828, 2.312], [5.252, 5.838, 7.816], [6.972, 7.211, 0.337], [2.4, 6.358, 7.752], [0.296, 0.939, 1.789], [7.621, 1.084, 1.076], [2.061, 0.719, 6.011], [6.898, 0.231, 3.601], [6.974, 5.725, 2.684], [0.39, 5.495, 6.019], [1.214, 3.329, 7.13], [8.576, 7.219, 4.745], [5.133, 7.843, 6.617], [4.873, 8.162, 2.09], [0.655, 3.06, 4.674], [4.825, 2.037, 10.108], [9.286, 1.945, 6.85], [6.604, 5.426, 5.522], [2.41, 1.837, 2.136], [0.676, 8.247, 8.766], [4.577, 0.499, 2.311], [5.402, 3.473, 7.459], [4.322, 5.983, 4.335], [4.169, 7.33, 9.644], [6.036, 9.769, 10.118], [3.364, 1.68, 8.197], [4.948, 5.743, 1.414], [0.727, 0.373, 8.543], [8.538, 4.163, 4.747], [8.081, 9.882, 8.001], [6.185, 8.002, 4.095], [2.23, 5.511, 2.782], [6.896, 2.276, 5.534], [5.641, 0.569, 7.04], [1.714, 0.099, 3.651], [8.163, 4.123, 7.403], [10.081, 5.429, 8.935], [3.955, 9.667, 4.796], [5.798, 2.547, 2.628], [9.608, 6.599, 0.787], [7.745, 9.513, 5.869], [9.551, 9.875, 4.038], [8.275, 4.753, 0.211], [3.02, 4.317, 5.61], [1.898, 6.2, 0.4], [3.364, 1.783, 4.547], [1.506, 2.571, 9.666], [3.332, 9.054, 7.611], [3.733, 3.896, 3.395], [9.205, 9.398, 10.041], [3.108, 4.005, 1.116], [7.038, 1.846, 8.616], [0.239, 3.871, 1.768]]}}, "run_times": ["melt and quench on the learned potential PET-MAD-S 1.6 (with VASP's single points, to correct its pressure), 4 runs (100 atoms): 2,738 to 7,703 s each on 4 vCPUs (AMD EPYC, Intel Xeon).", "r²SCAN+rVV10 relaxation in VASP, 6 runs (100 atoms): 159 to 470 s each on 16 vCPUs (AMD EPYC, Intel Xeon).", "r²SCAN response to a field in VASP, 4 runs (100 atoms): 382 to 1,039 s each on 16 vCPUs (AMD EPYC, Intel Xeon).", "r²SCAN+rVV10 force constants in VASP, 4 runs (100 atoms): 340 to 530 s each on 16 vCPUs (AMD EPYC, Intel Xeon).", "r²SCAN+rVV10 elastic constants in VASP, 6 runs (100 atoms): 475 to 776 s each on 16 vCPUs (AMD EPYC, Intel Xeon).", "HSE06 levels in VASP, 4 runs (100 atoms): 84 to 142 s each on 16 vCPUs (AMD EPYC, Intel Xeon).", "r²SCAN optical spectrum in VASP, 4 runs (100 atoms): 263 to 545 s each on 16 vCPUs (AMD EPYC, Intel Xeon).", "melt and quench on the learned potential PET-MAD-S 1.6, 2 runs (100 atoms): 7,565 to 7,659 s each on 4 vCPUs (AMD EPYC)."]}